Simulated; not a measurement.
{"material": "amorphous Ti₀.₉Zr₀.₁O₂ on GaN", "family": "amorphous insulators on GaN and silicon carbide", "design": {"channel": "GaN", "host": "Ti", "guest": "Zr", "share": 0.1, "nitrogen": 0}, "what": "one cell of amorphous Ti₀.₉Zr₀.₁O₂", "formula": "Ti31Zr3O68", "method": "Quenched from the melt with the learned potential PET-MAD, which also gave the vibrations, and relaxed with its cell in r²SCAN (our DFT code). The gap with vibrations is from one snapshot, so its difference from the gap at rest is noisy. A gap is at Γ. It passes over one filled level for every 20 anions, and up to as many empty ones that are spread over fewer than ten atoms. Our DFT code is version 0.2.0, and VASP is version 6.6.1, in our patched build r10. PET-MAD gives forces in two ways, as the gradient of its energy and by a quicker direct prediction, which needn't agree with it. This cell was quenched with the gradient, and the glasses in the method's own check against measurements with the direct forces. The optical permittivity is from r²SCAN in VASP.", "check_against_measurements": {"summary": "Barriers for holes were compared with 18 photoemission values from three groups, mostly of simple oxides on GaN. A change of insulator within one group's values was 0.63 eV off, against 1.03 eV for predicting no change, but among the metal oxides alone it was hardly better than predicting no change. Barriers for electrons failed the same check (1.6 eV off, no better than no change), and oxynitrides, the interface's own dipole and the other properties are unchecked.", "properties": {"barrier for holes": {"bar": "missed, with an error in a change of 0.63 eV, where 0.5 was allowed and predicting no change gives 1.03", "least_change_taken_as_resolved": "0.65 eV"}}, "failed": {"barrier for electrons": "an error in a change of 1.63 eV, against a bar of 0.50 and 1.60 for predicting no change"}}, "known_limit": "Against 12 measured cases on GaN and SiC, ten of this method's conduction edges were within about 0.8 eV, as often high as low. MgO's was about 3 eV too low, and that of an oxide of Al and Ti 1.5 eV too high. So a change in the barrier for electrons between insulators was no better than predicting none.", "caveats": ["By our own rule, a cell is partly crystallised if its cations' strongest Bragg peak is over half a perfect crystal's. Glassy ones have 0.15 to 0.4 of it, and some lie between.", "The hybrid's gaps of these glasses can miss those of real films by about 2 eV either way. Silica's is 9.9 eV against a measured 8.9 (Afanas'ev and Stesmans, 2000), and MgO's barriers on GaN are 2.3 eV for holes and 0.1 for electrons, against a measured 1.2 and 2.8 (Supardan and colleagues, 2019)."], "quench_ps": 14.4, "partly_crystallised": false, "density_g_cm3": 3.406, "optical_permittivity_zz": 4.489, "gap_ev": {"r2scan": 3.396, "hse06": 4.593, "dielectric_dependent_pbe0": 5.098, "dielectric_dependent_pbe0_with_vibrations": 4.671}, "cations": {"Ti": {"anions_around": 5.129, "median_bond_angstrom": 1.9}, "Zr": {"anions_around": 5.667, "median_bond_angstrom": 2.117}}, "largest_force_left_ev_angstrom": 0.059, "structure_from_learned_potential": {"lattice_angstrom": [[11.178, 0.0, 0.0], [0.0, 11.178, 0.0], [0.0, 0.0, 11.178]], "sites_fractional": [["O", 0.4189, 0.5993, 0.5123], ["Ti", 0.0033, 0.1389, 0.6939], ["Ti", 0.5246, 0.0929, 0.4576], ["Ti", 0.9375, 0.6507, 0.3962], ["O", 0.9881, 0.5619, 0.2581], ["O", 0.9728, 0.1132, 0.5167], ["O", 0.1489, 0.9266, 0.5167], ["Ti", 0.5568, 0.0192, 0.7603], ["Ti", 0.6865, 0.6953, 0.2133], ["Zr", 0.7309, 0.7383, 0.8495], ["O", 0.9594, 0.7421, 0.0947], ["O", 0.1439, 0.3642, 0.3824], ["Ti", 0.153, 0.8668, 0.6782], ["Ti", 0.2154, 0.4505, 0.9841], ["O", 0.3047, 0.7949, 0.38], ["O", 0.8009, 0.9433, 0.5121], ["O", 0.9859, 0.1822, 0.2915], ["O", 0.4757, 0.9414, 0.8733], ["Ti", 0.2729, 0.6694, 0.4747], ["O", 0.5093, 0.387, 0.751], ["Ti", 0.7193, 0.4442, 0.0501], ["Ti", 0.9622, 0.9476, 0.5117], ["O", 0.6099, 0.7549, 0.5003], ["O", 0.2873, 0.3819, 0.5804], ["O", 0.1938, 0.1617, 0.1431], ["O", 0.6307, 0.1356, 0.3447], ["O", 0.281, 0.5007, 0.8145], ["O", 0.7681, 0.3503, 0.9157], ["O", 0.278, 0.2737, 0.7714], ["Ti", 0.7333, 0.2731, 0.7665], ["O", 0.7462, 0.0852, 0.1101], ["O", 0.9933, 0.9578, 0.6736], ["Ti", 0.4104, 0.293, 0.6678], ["O", 0.5767, 0.6496, 0.8453], ["O", 0.2388, 0.728, 0.6277], ["O", 0.0679, 0.2842, 0.6236], ["O", 0.3128, 0.7338, 0.8645], ["Ti", 0.3395, 0.875, 0.9458], ["O", 0.1169, 0.6002, 0.9518], ["O", 0.1762, 0.8873, 0.0037], ["O", 0.5056, 0.1661, 0.1187], ["O", 0.6523, 0.1419, 0.8098], ["Ti", 0.168, 0.3897, 0.7028], ["O", 0.3545, 0.2802, 0.2667], ["O", 0.4449, 0.2345, 0.5054], ["O", 0.3022, 0.5537, 0.3171], ["Ti", 0.2816, 0.1082, 0.819], ["O", 0.8258, 0.4507, 0.7023], ["O", 0.065, 0.7587, 0.7668], ["Ti", 0.0432, 0.1212, 0.1558], ["O", 0.2106, 0.1438, 0.4277], ["O", 0.9112, 0.4621, 0.0405], ["Ti", 0.5587, 0.6159, 0.4395], ["O", 0.3281, 0.3334, 0.0051], ["O", 0.8914, 0.2162, 0.7872], ["O", 0.5769, 0.9969, 0.5828], ["O", 0.9656, 0.8064, 0.4168], ["O", 0.7755, 0.871, 0.9583], ["O", 0.116, 0.6106, 0.4345], ["Ti", 0.9412, 0.3268, 0.9386], ["O", 0.97, 0.9706, 0.1273], ["O", 0.1584, 0.9506, 0.2548], ["O", 0.8676, 0.6207, 0.8566], ["O", 0.7167, 0.8525, 0.2027], ["O", 0.7782, 0.6469, 0.332], ["Ti", 0.2958, 0.2762, 0.4132], ["Ti", 0.1475, 0.5084, 0.3015], ["Ti", 0.6988, 0.851, 0.5926], ["Ti", 0.0101, 0.5905, 0.0878], ["O", 0.7044, 0.3407, 0.1726], ["O", 0.8, 0.7308, 0.6721], ["Ti", 0.6474, 0.1856, 0.1888], ["Zr", 0.3549, 0.67, 0.1759], ["O", 0.3551, 0.5612, 0.0356], ["Ti", 0.3476, 0.2105, 0.1067], ["O", 0.4256, 0.1269, 0.7186], ["Ti", 0.7833, 0.4191, 0.5413], ["O", 0.1732, 0.6988, 0.1749], ["O", 0.891, 0.5697, 0.5284], ["Ti", 0.248, 0.9611, 0.3864], ["O", 0.1438, 0.4609, 0.1308], ["O", 0.4061, 0.0147, 0.3857], ["Ti", 0.0195, 0.2525, 0.4323], ["O", 0.3975, 0.8187, 0.0859], ["O", 0.6487, 0.4888, 0.4831], ["O", 0.5306, 0.6519, 0.2699], ["O", 0.9686, 0.2121, 0.0402], ["O", 0.3218, 0.0863, 0.9683], ["O", 0.0922, 0.3704, 0.8826], ["Ti", 0.1833, 0.6496, 0.8073], ["O", 0.2588, 0.9471, 0.7688], ["O", 0.7132, 0.28, 0.6068], ["O", 0.5691, 0.4408, 0.9955], ["Ti", 0.8068, 0.9364, 0.0976], ["Ti", 0.9127, 0.5942, 0.7052], ["Ti", 0.0978, 0.8441, 0.1306], ["O", 0.6623, 0.8848, 0.7506], ["O", 0.8914, 0.3447, 0.442], ["O", 0.7175, 0.6131, 0.0779], ["O", 0.1132, 0.1207, 0.8014], ["O", 0.0782, 0.5339, 0.7024], ["Zr", 0.4659, 0.5213, 0.8804]]}, "structure_after_r2scan": {"lattice_angstrom": [[11.037, -0.16, -0.118], [-0.16, 11.254, -0.233], [-0.118, -0.233, 11.178]], "sites_fractional": [["O", 0.4132, 0.5886, 0.5063], ["Ti", 0.9954, 0.1396, 0.691], ["Ti", 0.5379, 0.0949, 0.4584], ["Ti", 0.9393, 0.6458, 0.3965], ["O", 0.9869, 0.5583, 0.2562], ["O", 0.9679, 0.1082, 0.5126], ["O", 0.156, 0.9264, 0.5201], ["Ti", 0.5554, 0.0182, 0.7582], ["Ti", 0.6876, 0.6989, 0.2194], ["Zr", 0.7279, 0.7413, 0.8463], ["O", 0.9569, 0.7452, 0.0958], ["O", 0.1471, 0.357, 0.3871], ["Ti", 0.148, 0.8595, 0.6732], ["Ti", 0.2174, 0.4526, 0.9872], ["O", 0.31, 0.7907, 0.3764], ["O", 0.7998, 0.9284, 0.4983], ["O", 0.9783, 0.1855, 0.2886], ["O", 0.473, 0.9458, 0.8727], ["Ti", 0.2741, 0.6694, 0.4713], ["O", 0.5265, 0.373, 0.7599], ["Ti", 0.7263, 0.4453, 0.0557], ["Ti", 0.9624, 0.9429, 0.505], ["O", 0.5992, 0.7509, 0.5075], ["O", 0.2957, 0.3705, 0.5865], ["O", 0.1861, 0.1622, 0.1434], ["O", 0.6407, 0.145, 0.347], ["O", 0.2861, 0.5005, 0.8147], ["O", 0.7631, 0.357, 0.9121], ["O", 0.2837, 0.2716, 0.7773], ["Ti", 0.7181, 0.2853, 0.758], ["O", 0.7478, 0.0878, 0.1147], ["O", 0.9888, 0.9521, 0.6673], ["Ti", 0.4143, 0.2818, 0.6727], ["O", 0.576, 0.6437, 0.8509], ["O", 0.2428, 0.7301, 0.6242], ["O", 0.0703, 0.2765, 0.6224], ["O", 0.3094, 0.7394, 0.8637], ["Ti", 0.3392, 0.8805, 0.9496], ["O", 0.1176, 0.6, 0.949], ["O", 0.174, 0.8917, 0.002], ["O", 0.5065, 0.1743, 0.1225], ["O", 0.6479, 0.1481, 0.8035], ["Ti", 0.1724, 0.3867, 0.7066], ["O", 0.356, 0.2811, 0.2716], ["O", 0.4503, 0.2278, 0.5094], ["O", 0.2959, 0.5563, 0.3076], ["Ti", 0.2769, 0.1072, 0.8201], ["O", 0.8201, 0.4557, 0.6996], ["O", 0.0551, 0.7406, 0.7499], ["Ti", 0.0298, 0.1359, 0.1457], ["O", 0.2156, 0.1366, 0.4273], ["O", 0.9149, 0.4686, 0.0329], ["Ti", 0.5547, 0.6102, 0.4367], ["O", 0.3267, 0.3353, 0.012], ["O", 0.8839, 0.2257, 0.777], ["O", 0.5852, 0.9989, 0.5827], ["O", 0.9769, 0.8006, 0.412], ["O", 0.7706, 0.8709, 0.9651], ["O", 0.1171, 0.602, 0.4365], ["Ti", 0.9377, 0.3332, 0.9273], ["O", 0.9717, 0.9773, 0.1277], ["O", 0.1679, 0.9425, 0.2593], ["O", 0.8643, 0.6273, 0.8546], ["O", 0.7223, 0.8563, 0.2137], ["O", 0.7754, 0.6483, 0.3391], ["Ti", 0.3003, 0.2708, 0.418], ["Ti", 0.1444, 0.4958, 0.3031], ["Ti", 0.698, 0.8511, 0.5923], ["Ti", 0.0154, 0.5993, 0.0901], ["O", 0.7182, 0.344, 0.1766], ["O", 0.7988, 0.7348, 0.6718], ["Ti", 0.6524, 0.1926, 0.1925], ["Zr", 0.3532, 0.6813, 0.1795], ["O", 0.3565, 0.5669, 0.0366], ["Ti", 0.3452, 0.213, 0.1089], ["O", 0.4166, 0.1161, 0.7148], ["Ti", 0.7806, 0.4204, 0.542], ["O", 0.1689, 0.7039, 0.1651], ["O", 0.8928, 0.5732, 0.5308], ["Ti", 0.2563, 0.9602, 0.391], ["O", 0.1427, 0.4604, 0.1293], ["O", 0.4183, 0.0119, 0.3828], ["Ti", 0.0165, 0.2499, 0.4359], ["O", 0.3995, 0.8249, 0.0881], ["O", 0.6457, 0.4885, 0.4792], ["O", 0.5288, 0.6542, 0.2705], ["O", 0.9587, 0.2219, 0.0297], ["O", 0.3207, 0.0899, 0.9703], ["O", 0.0953, 0.3708, 0.878], ["Ti", 0.1844, 0.6439, 0.8076], ["O", 0.2469, 0.9444, 0.7735], ["O", 0.704, 0.2799, 0.5968], ["O", 0.5692, 0.4382, 0.0088], ["Ti", 0.8041, 0.9398, 0.1055], ["Ti", 0.9183, 0.6085, 0.7057], ["Ti", 0.0975, 0.8506, 0.1286], ["O", 0.6607, 0.8865, 0.7517], ["O", 0.894, 0.3453, 0.4476], ["O", 0.7234, 0.6125, 0.0877], ["O", 0.1069, 0.1235, 0.8006], ["O", 0.0816, 0.5234, 0.7001], ["Zr", 0.4719, 0.5108, 0.8884]]}, "run_times": ["r²SCAN and HSE06 on the channel's crystal in our DFT code (4 atoms): 11 s on 16 vCPUs (Intel Xeon).", "melt and quench of the insulator on the channel with PET-MAD, 10 runs (288 atoms): 805 to 1,889 s each on 16 vCPUs (AMD EPYC, Intel Xeon).", "r²SCAN relaxation of the stack in our DFT code, 10 runs (378 atoms): 375 to 656 s each on 16 vCPUs (AMD EPYC, Intel Xeon).", "melt, quench and vibrations of the glass with PET-MAD, on its energy's gradient, 6 runs (102 atoms): 3,658 to 3,861 s each on 4 vCPUs (AMD EPYC).", "r²SCAN relaxation of the glass in our DFT code, 6 runs (102 atoms): 208 to 464 s each on 16 vCPUs (AMD EPYC, Intel Xeon).", "levels of the glass in our DFT code, once with HSE06 and twice with dielectric-dependent PBE0, 6 runs (102 atoms): 257 to 1,268 s each on 16 vCPUs (AMD EPYC, Intel Xeon)."]}